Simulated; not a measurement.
{"formula": "BaAu6Si", "space_group": "R-3m", "property": "optical response and colour of a metal", "method": {"name": "r²SCAN", "program": "dft", "known_error": "In our tests on 21 metals, its reflectance near 633 nm missed the measured one by 4 percentage points in the median, but by 19 to 28 in copper, TiN and AuAl₂, and in an earlier test by 38 in VN."}, "notes": ["The spectrum is that of independent particles, without local fields or spin–orbit coupling. The free electrons' damping isn't calculated, but taken as 0.1 eV. The transitions between bands are smeared by 0.1 eV, and their lifetimes, which would smooth peaks and dips, are left out.", "A reflectance is a flat surface's at normal incidence, and the colour is that of its mirror reflection in daylight. They and ε are means over polarisations. The film is free-standing and has that mean ε, and the sunlight is AM1.5G. The sphere is far smaller than the wavelength, and a value for a range is a mean over photon energy. The dip is the lowest clear local minimum from 390 to 750 nm, and its place is only rough.", "r²SCAN puts the filled d bands of Au too high, so any transitions from them begin too low, in a true metal by some tenths of an eV.", "The lowest plasmon is taken as the first energy at which ε₁ rises through zero with an ε₂ under 2, or under 5 if that zero is sharp."], "values": {"unscreened_plasma_energy_of_free_electrons_eV": 4.81, "least_unscreened_plasma_energy_over_polarisations_eV": 3.85, "polarisation_of_plasmon_and_onset": "across c", "lowest_plasmon_eV": null, "interband_onset_eV": null, "reflectance_percent": {"450 nm": 56, "550 nm": 61, "633 nm": 56, "650 nm": 55}, "permittivity_at_633_nm": {"ε1": 2.4, "ε2": 24}, "dip_in_reflectance": {"wavelength_nm": 720, "reflectance_percent": 53}, "interband_ε2": {"0.5 eV": 28, "0.75 eV": 29, "1 eV": 21, "1.25 eV": 22, "1.5 eV": 18, "2 eV": 24, "3 eV": 11, "5 eV": 5.3}, "colour_CIELAB": {"L*": 82, "a*": -4, "b*": 3, "C*": 5}, "sunlight_absorbed_by_an_opaque_piece_percent": 41, "daylight_through_a_10_nm_film_percent": 21, "width_of_hyperbolic_range_eV": 0.0, "absorption_of_a_small_sphere_in_water_um2_per_um3": {"400 to 700 nm": 18, "700 to 1350 nm": 5.9}, "mean_interband_ε2_from_800_to_2500_nm": 24}, "structure": {"cell": {"a": 6.695, "c": 13.725}, "sites": [["Ba", "3a", 0, 0, 0], ["Au", "18h", 0.137, 0.863, 0.234], ["Si", "3b", 0, 0, 0.5]], "relaxed_in": "r²SCAN", "starting_structure": "a calculated one from the Alexandria database"}, "ground_state": {"method": "r²SCAN", "program": "dft", "energy_above_hull_meV_per_atom": 40, "magnetic_order": "none"}, "notes_on_the_results": {"notes": ["The free electrons' plasma energy is 4.81 eV (5.2 across c and 3.8 along c). The plasmon is given for light polarised across c, where the crystal conducts best. That polarisation's ε₁ first rises through zero at 8.55 eV, but with an ε₂ of 2.5 that is too damped to count as a plasmon. With such a loss a zero counts only if its width is under a fifth of its energy, and this one's width is 5.74 eV. That polarisation has no plasmon up to 21 eV.", "Up to 8 eV, the mean ε₂ of the transitions between bands has a local peak of 24 at 2.0 eV. For light polarised across c, the ε₂ of the transitions between bands is already over 1 at 0.3 eV, the lowest energy that is looked at, so no onset is given.", "At 633 nm, by axis, ε is −2.1 + 20i across c and 12 + 31i along c.", "The absorption of a small sphere of it in water has no strong, clear peak between 0.5 and 5 eV, but rises to 79 μm² per μm³ by 5 eV. The sphere's plasmon needs ε₁ near −3.5 and a small ε₂.", "From 0.92 eV to 2.13 eV, ε₁ is negative for one polarisation and positive for another, and that is the widest of several such stretches. But to count as hyperbolic it has to be larger in size than ε₂ in both, and no such range is 0.05 eV wide. Within that stretch it comes nearest at 1.48 eV, where ε is −9.0 + 21i across c and 12 + 16i along c."]}, "run_times": {"this_property": ["r²SCAN single point with independent-particle optics (8 atoms, 400 k-points, 122 bands, k·p interpolation between the k-points): 73 s on 4 vCPUs (AMD EPYC)."]}}